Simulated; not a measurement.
{"formula": "BeH2", "space_group": "Ibam", "property": "relaxed structure and ground state", "method": {"name": "LDA", "program": "dft", "in_general": "The crystal is relaxed with density functional theory in a plane-wave PAW code, using LDA, the local density approximation, with spin. DFT starts from a learned potential's guess (PET-MAD or PET-OMat) where that lies near the starting structure, and from the starting structure too where the guess goes far. A few collinear magnetic orders are tried wherever a moment survives, and the relaxation keeps the starting symmetry unless such an order lowers it. All this is at 0 K, for perfectly ordered crystals, without zero-point energy, spin–orbit coupling, a Hubbard U or long-range dispersion forces.", "caveats": ["Its PAW files were made for PBE, and in tests two programs' LDA formation energies typically differed by 0.01 eV per atom, and by 0.02 in oxides."]}, "structure": {"cell": {"a": 3.914, "b": 8.634, "c": 7.433}, "sites": [["Be", "4a", 0, 0, 0.25], ["Be", "8j", 0.1207, 0.1681, 0], ["H", "8j", 0.2439, 0.8219, 0], ["H", "16k", 0.2469, 0.0896, 0.1548]], "relaxed_in": "LDA", "starting_structure": "a measured one from the Crystallography Open Database", "before_relaxation": {"space_group": "Ibam", "cell": {"a": 4.16, "b": 9.082, "c": 7.707}, "sites": [["Be", "4a", 0, 0, 0.25], ["Be", "8j", 0.1253, 0.1699, 0], ["H", "8j", 0.2177, 0.8055, 0], ["H", "16k", 0.1949, 0.0895, 0.1515]]}}, "values": {"volume_Å3_per_atom": 6.98, "density_g_per_cm3": 0.87, "formation_energy_eV_per_atom": -0.145, "band_gap_eV": 4.7, "least_direct_gap_eV": 4.75, "magnetic_order": "none"}, "measured": ["Measured at an unlisted temperature: a = 4.160 Å, b = 9.082 Å and c = 7.707 Å (Smith et al., Solid State Communications 67, 491, 1988; COD 1540992). The relaxed volume is 13.7% smaller. In the measured cell, the relaxed fractional coordinates put every atom but H within 0.03 Å of its measured place, and every H within 0.22 Å. A measured place of H is often rough, above all where it was found with X-rays, which hardly see H and put it too near the atom that it is bonded to."], "notes_on_the_results": {"notes": ["Relaxed BeH₂: space group Ibam, 18 atoms in the primitive cell, 6.98 Å³ per atom, 0.87 g/cm³", "Neighbours: Be1 has 4 H at 1.43 Å [BeH₄ tetrahedron, angles 95 to 120°]. Be2 has 4 H (2 at 1.42 and 2 at 1.43 Å) [BeH₄ tetrahedron]. H1 has 2 Be at 1.43 Å (115° apart). H2 has 2 Be at 1.42 and 1.43 Å (115° apart). The shortest Be–Be distance is 2.40 Å.", "Formation energy: −0.145 eV per atom, from hcp Be (space group P6_3/mmc) and H₂ molecules.", "Magnetism: no moments survive from a start with parallel spins.", "Band gap (LDA): 4.70 eV, indirect, from a point near k = (0, 0.57, 0.03) to the zone-boundary point k = (0, 1, 0). The least direct gap is 4.75 eV, at the zone-boundary point k = (0, 1, 0). Here k is in the reciprocal axes of the conventional cell."]}, "run_times": {"this_calculation": ["LDA single point, 2 runs (18 atoms): 7 s (81 k-points, spin-polarised) and 7 s (375 k-points) on 4 vCPUs (Intel Xeon).", "LDA relaxation (18 atoms, 81 k-points, 8 steps): 11 s on 4 vCPUs (Intel Xeon).", "LDA single point with band energies, 5 runs (18 atoms, 81 k-points): from 3 s (bands at 28 k-points) to 8 s (bands at 103 k-points) on 4 vCPUs, summing to 20 s.", "Together these used 3.0 vCPU-minutes."]}}